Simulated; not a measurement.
{"formula": "CaAuCdIn", "space_group": "Cmc2_1", "property": "orbital make-up of the electronic states", "method": {"name": "r²SCAN, with Löwdin's projections of the states", "program": "our DFT code", "known_error": "In our tests on 61 crystals, our DFT code and VASP agreed within 0.05 eV on a centre and 1 point on a share nine times in ten, but another choice of orbitals often changes a share by 10 to 60% of itself, and typically moves a centre by 0.1 eV, or by 0.3 for an early metal's d and 0.7 for a metal's p."}, "notes": ["Our DFT code projects the states on free atoms' orbitals, made orthogonal by Löwdin's method, and our own script averages over energy, so counts and shares are approximate.", "A shell's centre is the mean energy of the middle 80% of its filled states, over all its element's atoms, and its marks are the means around their 10% and 90% points. Its count includes its share of the bonds, so a formally empty shell has one too.", "In our tests against measurement (in arXiv:1505.05245 and arXiv:2007.11150), r²SCAN put the d states of Zn and Cd 1.6 to 3.2 eV too high.", "Energies are from the Fermi level, and states are counted down to −12 eV, or −17 for Cd 4d, In 5s and In 5p. A shell may have gaps between its marks, so its centre is a mean and needn't be a level. Weight in a distant band can pull a mark far out, and the centre too.", "Densities of states are of both spins, and are converged to about 5%, except beside narrow peaks and in dips. Those at the Fermi level are averaged over about 0.1 eV, so beside a steep edge they take in its tail.", "The rest of the states lies in shells that aren't named, such as most elements' outer s, or in no orbital, as between the atoms. Most metals' empty p shells aren't projected on, so their neighbours' counts and shares take in part of that weight.", "The empty d shell of Ca is projected on for the shares, and not for the counts.", "The d shell of Ca is wide enough to take in part of the neighbours' states, so its weight at the Fermi level can be too high.", "These states are calculated without spin–orbit coupling, which would split Au 5d and In 5p."], "values": {"filled_shells": {"Au 5d": {"electrons_per_atom": 9.7, "centre_eV": -4.99, "lower_mark_eV": -5.7, "upper_mark_eV": -4.2}, "Cd 4d": {"electrons_per_atom": 10.0, "centre_eV": -9.19, "lower_mark_eV": -9.3, "upper_mark_eV": -9.0}, "In 5s": {"electrons_per_atom": 1.5, "centre_eV": -5.64, "lower_mark_eV": -8.4, "upper_mark_eV": -1.9}, "In 5p": {"electrons_per_atom": 3.1, "centre_eV": -2.45, "lower_mark_eV": -5.9, "upper_mark_eV": -0.4}}, "states_at_the_fermi_level_per_eV_per_atom": 0.39, "mean_states_per_eV_per_atom_in_ranges_from_the_fermi_level": {"−1.5 to 0 eV": 0.4, "−0.3 to 0 eV": 0.41, "0 to 0.3 eV": 0.35, "0 to 1.5 eV": 0.31}, "shares_at_the_fermi_level_percent": {"In 5p": 39, "Ca 3d": 23, "Au 5d": 4, "In 5s": 2, "Cd 4d": 1, "the rest": 31}, "states_at_the_fermi_level_per_eV_per_atom_of_its_element": {"Ca 3d": 0.36, "Au 5d": 0.059, "Cd 4d": 0.009, "In 5s": 0.036, "In 5p": 0.61}}, "structure": {"cell": {"a": 4.512, "b": 10.442, "c": 7.941}, "sites": [["Ca", "4a", 0, 0.0696, 0], ["Au", "4a", 0, 0.2206, 0.4969], ["Cd", "4a", 0, 0.3649, 0.1938], ["In", "4a", 0, 0.3594, 0.8019]], "relaxed_in": "r²SCAN", "starting_structure": "a calculated one from the Open Quantum Materials Database"}, "ground_state": {"method": "r²SCAN", "program": "our DFT code", "energy_above_hull_meV_per_atom": 0, "magnetic_order": "none"}, "notes_on_the_results": {"notes": ["Within 1.5 eV of the Fermi level the density of states, per eV and atom and averaged over about 0.1 eV, is highest (0.50) at −0.90 eV. It stays above half of that from −1.48 to +1.08 eV. Within 1.5 eV of the Fermi level it is lowest (0.21) at +1.25 eV."]}, "run_times": {"this_property": ["Our DFT code, r²SCAN single point with density of states, 2 runs (8 atoms, 405 k-points, 2,304-point k-mesh for the density of states): 31 to 91 s each on 16 vCPUs.", "Of these, the runs added for the analysis of the shells (methods run: r²SCAN) used 8.3 vCPU-minutes.", "Of these, the runs added for the analysis of the Fermi level (methods run: r²SCAN) used 24 vCPU-minutes.", "A calculation may also rest on runs that weren't added for it."]}}